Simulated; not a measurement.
{"formula": "Ca2ScZrAs4", "space_group": "P2/m", "property": "electric field gradients and quadrupole couplings", "method": {"name": "r²SCAN", "program": "dft", "known_error": "In our tests on 74 crystals, 83 quadrupole couplings of various elements lay typically 10% from the measured ones, and within 25% four times in five, though small ones can be far off."}, "notes": ["The gradients are for atoms at rest. Vzz is the tensor's principal value of largest size. A coupling is the size of eQVzz/h, for the isotope's tabulated quadrupole moment Q (Stone, IAEA, INDC(NDS)-0833, 2021). A site's number counts its element's sites in the structure's order."], "caution": "Some of these results are doubtful; see the notes after them.", "structure": {"cell": {"a": 6.889, "b": 3.976, "c": 7.16, "beta": 108.66}, "sites": [["Ca", "1a", 0, 0, 0], ["Ca", "1e", 0.5, 0.5, 0], ["Sc", "1f", 0, 0.5, 0.5], ["Zr", "1g", 0.5, 0, 0.5], ["As", "2m", 0.2429, 0, 0.7238], ["As", "2n", 0.2596, 0.5, 0.2753]], "relaxed_in": "r²SCAN", "starting_structure": "a calculated one from the Alexandria database"}, "values": {"sites": {"Ca1": {"Vzz_1e21_V_per_m2": -0.24, "asymmetry": 0.05, "isotope": "43Ca", "quadrupole_coupling_size_MHz": 0.234, "highest_NQR_line_MHz": 0.05}, "Ca2": {"Vzz_1e21_V_per_m2": -0.2, "asymmetry": 0.05, "isotope": "43Ca", "quadrupole_coupling_size_MHz": 0.202, "highest_NQR_line_MHz": 0.043}, "Sc": {"Vzz_1e21_V_per_m2": -0.44, "asymmetry": 0.89, "isotope": "45Sc", "quadrupole_coupling_size_MHz": 2.35, "highest_NQR_line_MHz": 0.46}, "Zr": {"Vzz_1e21_V_per_m2": 1.22, "asymmetry": 0.96, "isotope": "91Zr", "quadrupole_coupling_size_MHz": 5.21, "highest_NQR_line_MHz": 1.39}, "As1": {"Vzz_1e21_V_per_m2": -1.29, "asymmetry": 0.06, "Vzz_axis": "at 55° to its shortest bond (to Zr)", "isotope": "75As", "quadrupole_coupling_size_MHz": 9.73, "highest_NQR_line_MHz": 4.87}, "As2": {"Vzz_1e21_V_per_m2": -1.63, "asymmetry": 0.39, "Vzz_axis": "at 59° to its shortest bond (to Zr)", "isotope": "75As", "quadrupole_coupling_size_MHz": 12.2, "highest_NQR_line_MHz": 6.27}}}, "ground_state": {"method": "r²SCAN", "program": "dft", "energy_above_hull_meV_per_atom": 45, "magnetic_order": "none"}, "notes_on_the_results": {"notes": ["At As1, a coarser mesh of k-points changes the gradient by 6%.", "By Löwdin's projections, As1's p orbital along the axis of Vzz holds 1.37 electrons, and the two across it 1.35 each on average; As2's p orbital along the axis of Vzz holds 1.37 electrons, and the two across it 1.34 each on average. These counts move charge from anions to cations, so they compare only between sites with like neighbours, and to about 0.03 electron. In our tests an imbalance of under 0.2 electron followed the gradient poorly.", "At Ca1, Ca2, Sc and Zr, a coarser mesh of k-points may change the gradient by up to a quarter, or by 0.04 × 10²¹ V/m² where it is small.", "Where the asymmetry is near 1, Vzz's sign and axis say little."]}, "run_times": {"this_property": ["r²SCAN single point with electric field gradients, 2 runs (8 atoms): 11 s (1,008 k-points) and 30 s (2,112 k-points) on 16 vCPUs (AMD EPYC).", "r²SCAN single point (8 atoms, 480 k-points): 15 s on 16 vCPUs (AMD EPYC).", "Together these used 15 vCPU-minutes."]}}